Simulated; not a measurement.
{"formula": "PaSnCl6", "space_group": "R-3", "property": "magnetic ordering temperature, exchange couplings and magnons", "method": {"name": "r²SCAN+rVV10 fit to collinear orders' energies, with a classical Monte Carlo", "program": "The DFT code and UppASD 6.0.2", "known_error": "Our tests had too few crystals with such spins to give its error."}, "notes": ["These values belong to the calculated collinear order, which may well not be the real one, and another order would have others.", "The couplings are from the energies of collinear orders, with the relaxed crystal held. 10 runs were made, in cells of up to 32 atoms. The k-meshes have 12 to 25 points.", "The Curie–Weiss temperature is much rougher than an ordering temperature, and can have the wrong sign where couplings compete.", "With the same couplings, quantum spins S would have mean-field and Curie–Weiss temperatures (S + 1)/S times as large as these classical ones.", "The remaining notes are on the crystal's structure and ground state.", "Few compounds of Pa have been made, so a missing competing phase is likelier than usual.", "A partly filled 5f shell has several states in r²SCAN, and a calculation can end in one that is up to 0.1 eV per atom above the lowest, with another gap and another ranking of the magnetic orders.", "r²SCAN puts the filled 5f levels of protactinium too high and the empty ones too low, so the real gap may be much wider than r²SCAN's, as it was by 1.5 to 2 eV in our tests of three dioxides.", "With spin–orbit coupling a gap in r²SCAN+rVV10 is usually too narrow, so it needn't be nearer the real one than the gap without.", "r²SCAN+rVV10 can choose the wrong magnetic order, or give one to a crystal that really has none."], "caution": "Some of these results are doubtful; see the notes after them.", "values": {"curie_temperature_K": null}, "structure": {"cell": {"a": 6.614, "c": 18.759}, "sites": [["Pa", "3a", 0, 0, 0], ["Sn", "3b", 0, 0, 0.5], ["Cl", "18f", -0.0212, 0.3171, 0.0814]], "relaxed_in": "r²SCAN+rVV10", "starting_structure": "a calculated one from the Alexandria database"}, "ground_state": {"method": "r²SCAN+rVV10", "program": "dft", "energy_above_hull_meV_per_atom": 40, "magnetic_order": "ferromagnetic", "kind_of_order_is_decided_in_this_method": false}, "notes_on_the_results": {"notes": ["The fit is too poor for any of the figures below to be given as a value. Such a misfit comes from couplings of more than two spins, from orbitals that are filled differently in different orders, or from longer couplings than could be fitted.", "They are fitted to E = −Σ J e·e over pairs of unit vectors, so a positive J favours parallel spins. There are 2 couplings, out to 7.3 Å, which take in those of longer bonds. Of the couplings, 1 is too small to tell from none, and taken as none. The fit misses the energies by 0.03 meV per spin, where those energies span 0.10 meV per spin. The spins are Pa 1.0 μB, by the orders' net moments. Spin–orbit coupling is left out, and the functional describes the f moments of Pa badly, so what follows may be far from the truth.", "The chief couplings in meV, each with the first atom's number of such neighbours: Pa–Pa +0.01 (6 at 6.61 Å).", "All of one atom's couplings add up to: Pa +0.08 meV.", "In the model this order is stable against every small turn, so no spiral, canting or other order lies lower.", "In a classical Monte Carlo (UppASD) it orders at 0.16 K, against 0.32 K in mean field. In one direction its order has next to no stiffness, since its layers or chains are hardly coupled or since couplings cancel, and a lone layer or chain of such spins never quite orders. So the Monte Carlo's figure is only an estimate: the temperature at which the order spreads across the finite sample that was simulated, or across one of its layers. Whether and where the real crystal orders would depend on its anisotropy and on quantum fluctuations, which are left out. The Curie–Weiss temperature is +0.32 K for these classical spins.", "Magnons, by UppASD's linear spin-wave theory without anisotropy: their band is 0.25 meV wide, and some spins twist almost freely, at least in one direction, so no stiffness is given for the long waves.", "The remaining notes are on the crystal's structure and ground state.", "The ground state's moments on protactinium are the spins alone, without the orbital moments that spin–orbit coupling brings. The real moments on protactinium, and their order, may be quite different, or they may vanish.", "The magnetic order is undecided, since the lowest states are too close to rank with confidence.", "The gap depends on the order: in r²SCAN+rVV10 and on the same k-points, another state, with opposed spins and no net moment, has a gap that is 0.10 eV wider."]}, "run_times": {"this_property": ["r²SCAN+rVV10 single point, 8 runs (spin-polarised): from 12 s (16 atoms, 24 k-points) to 32 s (32 atoms, 12 k-points) on 16 vCPUs (Intel Xeon), summing to 2.5 min.", "r²SCAN+rVV10 single point, 2 runs (16 atoms, 25 k-points, spin-polarised): 21 s each on 4 vCPUs (Intel Xeon).", "UppASD, classical Heisenberg Monte Carlo temperature scan with the model's ground state and spin waves (1 spin and 3 couplings per cell, supercells of some thousands of spins): 20 s on 16 vCPUs (AMD EPYC).", "Together these used 48 vCPU-minutes."]}}